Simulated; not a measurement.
{"formula": "InWO4F", "space_group": "C2/m", "property": "effective masses", "method": {"name": "r²SCAN without spin–orbit coupling or phonons, as the bare bands' conductivity masses, averaged over each edge's carriers at 300 K", "program": "The DFT code and BoltzTraP2 26.3.1", "known_error": "We have no test on bands as narrow as its holes', whose masses depend strongly on the functional, and whose real carriers often hop as small polarons, while in our tests the electrons' masses of 12 semiconductors were 8% off HSE06's."}, "notes": ["A carrier's mass is the harmonic mean over directions.", "The distance to the next band is the least at one k-point, among the states within 0.1 eV of the edge.", "Coordinates of k are in the reciprocal axes of the conventional cell.", "The remaining notes are on the crystal's structure and ground state.", "In a wide-gap oxide of Ti, V, Nb, Ta, Mo or W, the gap in r²SCAN is typically 0 to 15% below the measured edge of absorption, by our tests."], "caution": "Some of these results are doubtful; see the notes after them.", "values": {"electron_mass_mₑ": 2.8, "electron_masses_by_direction_mₑ": {"along b": 1.7, "at 15° from the normal to the ab plane": 2.4, "at 15° from a": 18}, "electron_density_of_states_mass_mₑ": 3.8, "effective_density_of_conduction_states_at_300_K_per_cm3": 1.8e+20, "conduction_bottom_at": "zone-boundary point k = (0, 0, 0.5)", "distance_to_the_next_conduction_band_eV": 0.38, "hole_mass_mₑ": 5.3, "hole_masses_by_direction_mₑ": {"along b": 3.4, "normal to the ab plane": 6.6, "along a": 8.4}, "hole_density_of_states_mass_mₑ": 8.2, "effective_density_of_valence_states_at_300_K_per_cm3": 5.9e+20, "valence_top_at": "Γ", "distance_to_the_next_valence_band_eV": 0.01}, "structure": {"cell": {"a": 9.167, "b": 7.122, "c": 8.353, "beta": 118.08}, "sites": [["In", "4i", 0.1784, 0, 0.1911], ["W", "4i", 0.3625, 0, 0.7041], ["O", "4i", 0.2254, 0, 0.4672], ["O", "4i", 0.4315, 0, 0.2611], ["O", "8j", 0.1724, 0.2976, 0.1953], ["F", "4i", 0.0816, 0, 0.9074]], "relaxed_in": "r²SCAN", "starting_structure": "a calculated one from the Alexandria database"}, "ground_state": {"method": "r²SCAN", "program": "dft", "energy_above_hull_meV_per_atom": 29, "magnetic_order": "none"}, "notes_on_the_results": {"notes": ["The valence band comes within 0.02 eV of its top at the zone-boundary point k = (0, 0, 0.5) too.", "HSE06 puts a band edge in another valley, so the masses may differ from these."]}, "run_times": {"this_property": ["r²SCAN single point with band energies, 4 runs (14 atoms, 45 k-points): from 7 s (bands at 72 k-points) to 15 s (bands at 320 k-points) on 16 vCPUs (AMD EPYC), summing to 51 s.", "r²SCAN single point with band energies, 2 runs (14 atoms, 45 k-points): 8 s (bands at 1 k-point) and 13 s (bands at 35 k-points) on 4 vCPUs (AMD EPYC).", "BoltzTraP2, band interpolation and Boltzmann transport (14 atoms, 8 bands, 358 irreducible k-points): 6 s on 4 vCPUs (AMD EPYC).", "Together these used 15 vCPU-minutes."]}}